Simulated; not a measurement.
{"series": "CH3* → CH2* + H* on CoSi₂(111)", "what_changes": "the layer that covers the face", "about": "These values are gathered from the members' own records, and the series may have further members that aren't given here. A pair of members is compared in the methods that have both. The methods disagree on it if two put it in opposite orders, each by more than any stated margin, and it's otherwise too close to tell if one is within that margin. Signs are counted likewise. A percentage is null where the mean size is within the margin. Agreement between methods doesn't show that they're right.", "quantities": [{"quantity": "the top above the reactants, in eV", "methods_and_checks": ["Plane-wave PAW DFT. rev-vdW-DF2 made the structures and vibrations, from starts that learned potentials proposed, and r²SCAN+rVV10, optB88-vdW and RPBE are single points on those structures. optB88-vdW is close kin to rev-vdW-DF2, so their agreement shows little. RPBE has no dispersion, so it binds large fragments too weakly, to the slab and to each other. A star marks what is adsorbed. Energies are electronic, with no zero-point energy unless they say so. PET-MAD ran with D3 dispersion. A covered cell keeps its whole layer, and no barrier to getting through that is counted. Against 15 barriers of small molecules on Ru, Rh, Ir and NiAl, derived from measurements (three are those of functionals that match molecular beams, one of them RPBE), the mean absolute error was 0.41 eV (46% of the mean size) in rev-vdW-DF2, 0.50 (55%) in r²SCAN+rVV10, 0.35 (39%) in optB88-vdW and 0.16 (18%) in RPBE. On average rev-vdW-DF2 put the 7 from the gas 0.56 eV (77%) too low, the 5 splittings on the surface 0.29 eV (31%) too low and the 3 recombinations 0.28 eV (22%) too high. In rev-vdW-DF2, 29 differences between them of over 0.2 eV (0.87 on average) were 58% off, and 86% had the right sign. So rev-vdW-DF2 missed our pass mark (0.2 eV and 25%, with differences under 50% off and 85% right in sign). RPBE met it. Trends between faces are barely tested. No measured case had a halogen, a precursor or a large ligand, or was on Mo or a silicide. That check is of clean faces. Among spectators only two values were checked, water's binding among O on Ru and CO's barrier to burning among O on Rh (with 0.44 of a layer, against the measured 0.5), and the mean absolute error was 0.18 eV (20% of the mean size) in rev-vdW-DF2, 0.33 (37%) in r²SCAN+rVV10, 0.18 (21%) in optB88-vdW and 0.27 (30%) in RPBE. These are too few for a pass."], "members": [{"member": "none", "rev-vdW-DF2": 0.73, "r²SCAN+rVV10": 0.67, "optB88-vdW": 0.83, "RPBE": 0.85}, {"member": "CH3*, 6 in the cell, or 5.4 a nm²", "note": "Its own record lists doubts.", "rev-vdW-DF2": 1.07, "r²SCAN+rVV10": 1.16, "optB88-vdW": 1.08, "RPBE": 1.18}], "agreement": {"margin": 0.05, "all methods but RPBE": {"on_each_member's_sign": {"agree": 2, "disagree": 0}, "on_each_pair's_order": {"agree": 1, "disagree": 0}}, "all methods": {"on_each_member's_sign": {"agree": 2, "disagree": 0}, "on_each_pair's_order": {"agree": 1, "disagree": 0}}, "r²SCAN+rVV10 against rev-vdW-DF2": {"on_each_member's_sign": {"agree": 2, "disagree": 0}, "on_each_pair's_order": {"agree": 1, "disagree": 0}, "mean_difference": 0.015, "mean_absolute_difference_as_percent_of_the_mean_size": 8.3, "mean_absolute_difference_in_changes_between_members_as_percent_of_their_mean_size": 44.1}, "optB88-vdW against rev-vdW-DF2": {"on_each_member's_sign": {"agree": 2, "disagree": 0}, "on_each_pair's_order": {"agree": 1, "disagree": 0}, "mean_difference": 0.055, "mean_absolute_difference_as_percent_of_the_mean_size": 6.1, "mean_absolute_difference_in_changes_between_members_as_percent_of_their_mean_size": 26.5}, "RPBE against rev-vdW-DF2": {"on_each_member's_sign": {"agree": 2, "disagree": 0}, "on_each_pair's_order": {"agree": 1, "disagree": 0}, "mean_difference": 0.115, "mean_absolute_difference_as_percent_of_the_mean_size": 12.8, "mean_absolute_difference_in_changes_between_members_as_percent_of_their_mean_size": 2.9}}}]}